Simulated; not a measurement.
{"formula": "Rb4NaCd3F12", "space_group": "Im-3m", "property": "electric field gradients and quadrupole couplings", "method": {"name": "r²SCAN", "program": "dft", "known_error": "In our tests on 74 crystals, none a known magnet or with a U, 83 quadrupole couplings lay typically 10% from the measured ones, but small ones can be far off, and in four salts with nearly degenerate d orbitals Fe's Mössbauer splittings were mostly 1.6 to 3 times too large."}, "notes": ["The gradients are for atoms at rest. Vzz is the tensor's principal value of largest size. A coupling is the size of eQVzz/h, for the isotope's tabulated quadrupole moment Q (Stone, IAEA, INDC(NDS)-0833, 2021). A site's number counts its element's sites in the structure's order.", "The gradients are those of the magnetic state, whose order, uneven filling of the orbitals or slight distortion can give a site a gradient or an asymmetry that the structure's symmetry forbids. Where it makes a site's atoms differ, the largest is given. An NQR line leaves out the hyperfine field of that order, which would split it.", "The remaining notes are on the crystal's structure and ground state.", "Without a U, r²SCAN can turn an insulating oxide or halide with moments into a metal.", "r²SCAN can give a metal moments that are too large, or that the real one lacks, and can choose the wrong order."], "caution": "Some of these results are doubtful; see the notes after them.", "values": {"sites": {"Rb": {"Vzz_1e21_V_per_m2": -1.37, "asymmetry": 0.0, "Vzz_axis": "along ⟨111⟩", "isotope": "87Rb", "quadrupole_coupling_size_MHz": 4.41, "highest_NQR_line_MHz": 2.21}, "Na": {"Vzz_1e21_V_per_m2": 0.0}, "Cd": {"Vzz_1e21_V_per_m2": -4.05, "asymmetry": 0.0}, "F1": {"Vzz_1e21_V_per_m2": 10.6, "asymmetry": 0.0}, "F2": {"Vzz_1e21_V_per_m2": 9.37, "asymmetry": 0.0}}}, "structure": {"cell": {"a": 8.769}, "sites": [["Rb", "8c", 0.25, 0.25, 0.25], ["Na", "2a", 0, 0, 0], ["Cd", "6b", 0, 0.5, 0.5], ["F", "12d", 0.25, 0, 0.5], ["F", "12e", 0.2576, 0, 0]], "relaxed_in": "r²SCAN", "starting_structure": "a calculated one from the Alexandria database"}, "ground_state": {"method": "r²SCAN", "program": "dft", "energy_above_hull_meV_per_atom": 0, "magnetic_order": "ferromagnetic", "kind_of_order_is_decided_in_this_method": false}, "notes_on_the_results": {"notes": ["Among the atoms of Rb, Vzz lies along 4 different directions.", "At Cd, F1 and F2, a coarser mesh of k-points may change the gradient by up to a quarter, or by 0.04 × 10²¹ V/m² where it is small.", "The remaining notes are on the crystal's structure and ground state.", "The ground state's Fermi level lies about 0.1 eV below a gap of about 4.8 eV, with 1 hole between them for every 20 atoms. A functional without exact exchange, or a high symmetry, can spread out a carrier that the real crystal traps."]}, "run_times": {"this_property": ["r²SCAN single point with electric field gradients, 2 runs (20 atoms, spin-polarised): 18 s (7×7×7 k-mesh) and 35 s (500 k-points) on 16 vCPUs."]}}